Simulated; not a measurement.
{"material": "Al0.75Sc0.25N with Si on 6.25% of the cation sites and compensating vacancies on 2.08% of the cation sites, as a (0001) film at -1% biaxial strain", "series": ["Al0.75Sc0.25N with 3 X on cation sites and 1 cation vacancy, in a cell of 48 formula units, as a film at -1% strain: the element X changes", "Al0.75Sc0.25N with 3 Si on cation sites and 1 cation vacancy, in a cell of 48 formula units, as a film: the strain changes"], "method": "Plane-wave PAW DFT in our DFT code, with static nuclei, in a neutral periodic cell of 48 formula units, Al32Sc12Si3N48. Structures were searched with the learned potential PET-MAD, which also proposed the steps, and relaxed on r²SCAN+rVV10's forces at the k-point (¼, ¼, ¼). Values in r²SCAN, PBEsol and LDA are each relaxed again in that functional, on its own lattice, and HSE06's are single points on the r²SCAN+rVV10 structures. Energies, gaps and charges are taken on four k-points that include Γ, after a search for lower electronic states, which also tries spin in the main method, and in the others if the gap is narrow. A gap is between the last filled and the first empty level there, a defect's included. The smooth cutoff is centred at 570 eV, or 510 eV in HSE06. The film is a bulk cell with no surfaces, whose plane is held at this strain from the same composition's stress-free wurtzite phase (positive is tensile). Its height is free. The cations are in one fixed quasi-random arrangement. Coordinations are Hoppe's effective ones, with their weighted bond lengths. PET-MAD tried each compensating vacancy or guest anion on each site in turn, separately in each stress-free phase. The layered structure is the wurtzite's own cell, relaxed with each column's mean buckling held at zero, so it needn't be a minimum. Two cells' levels are lined up by the mean electrostatic potential at their N atoms. There is no vibrational, surface or interface energy.", "known_errors": ["The checks against measurements give mean differences, for r²SCAN+rVV10 unless another method is named. Our marks were set beforehand. A value's is in brackets, and changes between compositions or stresses have to be within 50% of their size, with 80% going the right way.", "The lattice constant a, against AlScN and GaScN films: 0.8% off on 13 values (mark 1%); the changes are 31% off; 9 of 9 go the right way. This met our marks.", "The ratio c/a, against AlScN, AlBN, GaScN and ZnMgO films: 0.9% off on 20 values (mark 1.5%); the changes are 33% off; 12 of 12 go the right way. This met our marks.", "The HSE06 gap, against AlScN, AlBN, AlYN and ZnMgO films: 12% off on 13 values (mark 10%); the changes are 39% off; 7 of 8 go the right way. This missed our marks.", "The dopant's share past which rock salt is lower than wurtzite, against where it first appears in films: 33% off on 4 values (mark 25%). This missed our marks. It's 49% against 35 to 40% in AlScN, 37% against 58% in ZnMgO, and 19% against 30% in AlCrN.", "Other dopants weren't checked, nor the effects of vacancies or strain.", "VASP's r²SCAN+rVV10 differs by 1% on 7 energies (of 339 meV per formula unit on average).", "In undoped crystals, on 33 energies (of 350 meV per formula unit on average), the differences from the RPA are 3% for r²SCAN+rVV10, 5% for r²SCAN, 9% for PBEsol, 6% for LDA and 4% for HSE06.", "A doped cell's stress-free phases are searched twice, the second time harder. So a lower form may remain.", "Another quasi-random arrangement of the dopants changed 36 energies between phases by 5% on average, and 27 meV per formula unit at most."], "energy_over_the_wurtzite_phase_meV_per_formula_unit": {"layered hexagonal (held flat)": {"r²SCAN+rVV10": 348.5, "r²SCAN": 356.0, "PBEsol": 307.2, "LDA": 307.4, "HSE06": 347.5, "methods_agree_on_the_sign": "yes"}}, "lowest_of_these": {"r²SCAN+rVV10": "wurtzite", "r²SCAN": "wurtzite", "PBEsol": "wurtzite", "LDA": "wurtzite", "HSE06": "wurtzite"}, "changes": {"from": "Al0.75Sc0.25N with Si on 6.25% of the cation sites and compensating vacancies on 2.08% of the cation sites, as a (0001) film at 0% biaxial strain", "the layered hexagonal (held flat) phase's energy over the wurtzite phase's, in meV per formula unit": {"r²SCAN+rVV10": 64.4, "r²SCAN": 63.2, "PBEsol": 63.4, "LDA": 66.1, "HSE06": 63.8, "methods_agree_on_the_sign": "yes"}, "the wurtzite phase's gap, in eV": {"r²SCAN+rVV10": 0.04, "r²SCAN": 0.04, "PBEsol": 0.03, "LDA": 0.04, "HSE06": 0.01, "methods_agree_on_the_sign": "too close to tell"}, "the wurtzite phase's last filled and first empty levels, in eV": {"HSE06": [0.03, 0.04]}}, "phases": {"wurtzite": {"search": "PET-MAD relaxed 17 starts, of which 17 kept this phase, and r²SCAN+rVV10 refined 1.", "r²SCAN+rVV10": {"a_A": 3.18, "c_A": 5.04, "c_over_a": 1.585, "mean_u": 0.3886, "least_and_most_buckling_of_a_column_A": [0.05, 0.73], "volume_per_cation_site_A3": 22.07, "by_element": {"Al": {"coordination": 3.9, "bond_A": 1.889, "bader_charge_e": 2.5}, "Sc": {"coordination": 4.0, "bond_A": 2.066, "bader_charge_e": 1.88}, "Si": {"coordination": 3.9, "bond_A": 1.767, "bader_charge_e": 3.14}, "N": {"coordination": 3.6, "bond_A": 1.904, "bader_charge_e": -2.33}}, "mean_stress_in_the_plane_GPa": -3.7}, "r²SCAN": {"a_A": 3.184, "c_A": 5.052}, "PBEsol": {"a_A": 3.186, "c_A": 5.038}, "LDA": {"a_A": 3.162, "c_A": 4.992}, "gap_eV": {"r²SCAN+rVV10": 3.17, "r²SCAN": 3.19, "PBEsol": 2.75, "LDA": 2.73, "HSE06": 4.01}, "lowest_sites_found": [{"what": "cation vacancy", "bonded_sites": ["N", "N", "N", "N"], "nearest_dopant_A": 3.1}]}, "layered hexagonal (held flat)": {"r²SCAN+rVV10": {"a_A": 3.18, "c_A": 4.558, "c_over_a": 1.433, "mean_u": 0.5, "least_and_most_buckling_of_a_column_A": [0.0, 0.0], "volume_per_cation_site_A3": 19.96, "by_element": {"Al": {"coordination": 3.4, "bond_A": 1.826, "bader_charge_e": 2.52}, "Sc": {"coordination": 4.2, "bond_A": 2.023, "bader_charge_e": 1.85}, "Si": {"coordination": 3.3, "bond_A": 1.686, "bader_charge_e": 3.16}, "N": {"coordination": 3.2, "bond_A": 1.845, "bader_charge_e": -2.34}}, "mean_stress_in_the_plane_GPa": -30.7}, "r²SCAN": {"a_A": 3.184, "c_A": 4.58}, "PBEsol": {"a_A": 3.186, "c_A": 4.529}, "LDA": {"a_A": 3.162, "c_A": 4.474}, "gap_eV": {"r²SCAN+rVV10": 2.29, "r²SCAN": 2.33, "PBEsol": 1.81, "LDA": 1.74, "HSE06": 3.09}, "last_filled_and_first_empty_levels'_shifts_from_the_wurtzite_phase_eV": {"HSE06": [0.51, -0.41]}}}, "r²SCAN+rVV10_structure_of_the_wurtzite_phase": {"cell_A": [[9.541, 0.0, 0.0], [0.0, 11.017, 0.0], [0.0, 0.0, 10.079]], "fractional_positions": {"Al": "0.9992 0.0045 0.0010; 0.1610 0.2536 0.0039; 0.9980 0.1637 0.2517; 0.1613 0.4154 0.2467; 0.9932 0.0017 0.5045; 0.1542 0.2530 0.5002; 0.9951 0.1706 0.7533; 0.1585 0.4145 0.7538; 0.9989 0.5021 0.9996; 0.1540 0.9172 0.2599; 0.9955 0.4956 0.5002; 0.1582 0.7515 0.5033; 0.9906 0.6643 0.7489; 0.1589 0.9180 0.7477; 0.3304 0.1719 0.2611; 0.5086 0.2470 0.4985; 0.3357 0.5013 0.0107; 0.5027 0.7492 0.9951; 0.5082 0.9190 0.2584; 0.5113 0.7499 0.5061; 0.5064 0.9133 0.7463; 0.8338 0.2485 0.9991; 0.6688 0.1573 0.2575; 0.6757 0.9977 0.5044; 0.8329 0.2510 0.5035; 0.6720 0.1649 0.7504; 0.8386 0.7473 0.0014; 0.8408 0.9159 0.2561; 0.6791 0.5010 0.5102; 0.8336 0.7505 0.5013; 0.6799 0.6704 0.7516; 0.8398 0.9153 0.7506", "Sc": "0.1571 0.7512 0.9948; 0.3343 0.0039 0.0112; 0.5033 0.2634 0.0138; 0.3330 0.9945 0.4831; 0.3258 0.1618 0.7404; 0.5042 0.4144 0.7222; 0.3331 0.6713 0.2460; 0.3356 0.4917 0.4759; 0.3319 0.6674 0.7389; 0.6729 0.9990 0.9989; 0.8258 0.4117 0.2465; 0.6663 0.6633 0.2439", "Si": "0.9997 0.6673 0.2532; 0.8377 0.4191 0.7520; 0.6643 0.5064 0.9921", "N": "0.9995 0.0016 0.1911; 0.1598 0.2487 0.1933; 0.9938 0.1642 0.4421; 0.1437 0.4097 0.4323; 0.9964 0.0074 0.6927; 0.1452 0.2570 0.6872; 0.9974 0.1703 0.9416; 0.1622 0.4188 0.9449; 0.0038 0.5173 0.1889; 0.1428 0.7538 0.2037; 0.9968 0.6615 0.4333; 0.1434 0.9107 0.4447; 0.9905 0.4957 0.6949; 0.1441 0.7540 0.6926; 0.9847 0.6565 0.9329; 0.1574 0.9274 0.9352; 0.3272 0.9953 0.2275; 0.5019 0.2166 0.2036; 0.3282 0.1832 0.4517; 0.5216 0.4126 0.4970; 0.3327 0.9787 0.6916; 0.5111 0.2320 0.6882; 0.3230 0.1784 0.9450; 0.5096 0.4423 0.9369; 0.3181 0.4976 0.1962; 0.5044 0.7665 0.1794; 0.3345 0.6836 0.4593; 0.5219 0.9093 0.4443; 0.3116 0.4922 0.6854; 0.5217 0.7498 0.6921; 0.3397 0.6641 0.9513; 0.5012 0.9074 0.9320; 0.6760 0.9925 0.2047; 0.8327 0.2347 0.1853; 0.6747 0.1620 0.4477; 0.8332 0.4147 0.4510; 0.6756 0.9989 0.6962; 0.8330 0.2639 0.6971; 0.6771 0.1744 0.9337; 0.8277 0.4205 0.9333; 0.6743 0.5013 0.1583; 0.8552 0.7507 0.1929; 0.6723 0.6623 0.4509; 0.8366 0.9135 0.4448; 0.7001 0.5075 0.6996; 0.8373 0.7530 0.6888; 0.6732 0.6636 0.9434; 0.8495 0.9068 0.9387"}}, "run_times": ["one phase's search with PET-MAD, and its r²SCAN+rVV10 relaxations in our DFT code, 2 runs (95 atoms): 399 to 971 s each on 4 vCPUs (AMD EPYC).", "one phase's r²SCAN+rVV10 relaxations in our DFT code as a clamped film, with starts and steps from PET-MAD (95 atoms): 104 s on 8 vCPUs (AMD EPYC).", "one route's r²SCAN+rVV10 relaxations and elastic bands in our DFT code, with starts and steps from PET-MAD (95 atoms): 577 s on 8 vCPUs (AMD EPYC 9755).", "r²SCAN+rVV10 single points in our DFT code, with a search for lower electronic states and Bader charges (95 atoms): 388 s on 8 vCPUs (AMD EPYC 9755).", "the phases, bands and saddle relaxed again in r²SCAN, in our DFT code, with steps from PET-MAD (95 atoms): 362 s on 8 vCPUs (AMD EPYC 9755).", "r²SCAN single points in our DFT code, with a search for lower electronic states (95 atoms): 181 s on 8 vCPUs (AMD EPYC 9755).", "the phases, bands and saddle relaxed again in PBEsol, in our DFT code, with steps from PET-MAD (95 atoms): 408 s on 8 vCPUs (AMD EPYC 9755).", "PBEsol single points in our DFT code, with a search for lower electronic states (95 atoms): 50 s on 8 vCPUs (AMD EPYC 9755).", "the phases, bands and saddle relaxed again in LDA, in our DFT code, with steps from PET-MAD (95 atoms): 359 s on 8 vCPUs (AMD EPYC 9755).", "LDA single points in our DFT code, with a search for lower electronic states (95 atoms): 50 s on 8 vCPUs (AMD EPYC 9755).", "HSE06 single points in our DFT code, with a search for lower electronic states (95 atoms): 32 s on one H100."]}